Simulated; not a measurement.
{"formula": "GeF2", "space_group": "P2_12_12_1", "property": "Seebeck coefficient against doping and temperature", "of": {"carriers": "holes"}, "method": {"name": "Boltzmann equation at a constant relaxation time, on r²SCAN's bands with spin–orbit coupling and without rVV10", "program": "The DFT code and BoltzTraP2 26.3.1", "known_error": "In our only tests with gaps over 1 eV in r²SCAN, on three oxides and TiCoSb, whose gaps reach 2.2 eV, it fell short of all 14 measured coefficients, typically by a third. Our checks add no k-points between the lines that a note describes, so a value can occasionally be off by several times what they show, above all where many bands cross near an edge, as in a supercell."}, "notes": ["Each mass is that of one parabolic band with as many holes and the same conductivity or Seebeck coefficient.", "The values without an axis are for grains of all orientations side by side.", "While one sign of carrier conducts, the coefficient depends on how the relaxation time changes with energy, and not on its length. The second set of values has scattering in proportion to the density of states, which in doped crystals missed measurements by more, nearly always falling short, and sometimes had the wrong sign.", "Doping only moves the Fermi level in the static crystal's bands, which is crude at 10²¹ per cm³. Phonon drag and polarons are left out, and whether the crystal can be so doped or so heated isn't calculated.", "The remaining notes are on the crystal's structure and ground state.", "The gap of a halide in r²SCAN+rVV10 is typically 25 to 35% too narrow, by our tests."], "caution": "Some of these results are doubtful; see the notes after them.", "structure": {"cell": {"a": 4.458, "b": 5.118, "c": 8.02}, "sites": [["Ge", "4a", 0.2479, 0.0052, 0.1271], ["F", "4a", 0.0399, 0.5886, 0.5275], ["F", "4a", 0.0691, 0.2337, 0.2841]], "relaxed_in": "r²SCAN+rVV10", "starting_structure": "a measured one from the Crystallography Open Database"}, "values": {"net_doping_per_cm3": [1e+18, 1e+19, 1e+20, 1e+21], "seebeck_coefficient_microvolt_per_K": {"300 K": [609, 412, 221, 79], "600 K": [709, 511, 316, 143], "900 K": [768, 570, 373, 188]}, "seebeck_coefficient_with_scattering_by_density_of_states_microvolt_per_K": {"300 K": [556, 359, 170, 37], "600 K": [644, 446, 251, 80], "900 K": [699, 500, 304, 121]}, "seebeck_coefficient_by_axis_microvolt_per_K": {"a": {"300 K": [600, 403, 212, 69], "600 K": [692, 494, 298, 124], "900 K": [746, 547, 350, 164]}, "b": {"300 K": [613, 416, 225, 83], "600 K": [718, 520, 325, 154], "900 K": [782, 584, 387, 203]}, "c": {"300 K": [609, 412, 221, 78], "600 K": [707, 509, 313, 138], "900 K": [761, 563, 366, 179]}}, "conductivity_over_relaxation_time_1e18_per_ohm_m_s": {"300 K": [0.011, 0.11, 1.1, 9.8], "600 K": [0.01, 0.1, 0.99, 8.9], "900 K": [0.0087, 0.087, 0.86, 7.9]}, "conductivity_over_relaxation_time_by_axis_1e18_per_ohm_m_s": {"a": {"300 K": [0.0066, 0.066, 0.64, 4.9], "600 K": [0.0053, 0.053, 0.52, 4.2], "900 K": [0.0041, 0.041, 0.41, 3.5]}, "b": {"300 K": [0.014, 0.14, 1.4, 13], "600 K": [0.013, 0.13, 1.3, 12], "900 K": [0.012, 0.12, 1.2, 11]}, "c": {"300 K": [0.014, 0.14, 1.4, 12], "600 K": [0.012, 0.12, 1.2, 11], "900 K": [0.01, 0.1, 1.0, 9.2]}}, "fermi_level_below_the_valence_band_top_eV": {"300 K": [-0.12, -0.06, 0.01, 0.13], "600 K": [-0.3, -0.18, -0.05, 0.1], "900 K": [-0.5, -0.32, -0.14, 0.06]}, "conductivity_mass_in_electron_masses": {"300 K": [2.5, 2.5, 2.5, 2.9], "600 K": [2.8, 2.8, 2.8, 3.1], "900 K": [3.2, 3.3, 3.3, 3.6]}, "seebeck_mass_in_electron_masses": {"300 K": [2.5, 2.5, 2.5, 2.7], "600 K": [2.7, 2.7, 2.7, 2.8], "900 K": [2.8, 2.8, 2.8, 2.9]}, "highest_power_factor_over_relaxation_time_1e10_W_per_m_K2_s": {"300 K": 6.6, "600 K": 18, "900 K": 28}, "doping_at_that_power_factor_per_cm3": {"300 K": 4e+20, "600 K": 1e+21, "900 K": 1e+21}, "seebeck_coefficient_at_that_power_factor_microvolt_per_K": {"300 K": 127, "600 K": 143, "900 K": 188}, "gap_of_these_bands_eV": 4.43}, "ground_state": {"method": "r²SCAN+rVV10", "program": "dft", "energy_above_hull_meV_per_atom": 21, "magnetic_order": "none"}, "notes_on_the_results": {"notes": ["The bands have a gap of 4.43 eV, against a gap of 4.47 eV without spin–orbit coupling.", "Within 0.3 eV of their top, the valence bands have maxima at Γ (one valley) and at the zone-boundary point k = (0, 0, 0.5) (one valley, with one spin, 0.30 eV lower). Here k is in the reciprocal axes of the conventional cell. Valleys with a barrier of under 15 meV between them count as one. Where the coupling parts the spins, a valley that is named for a point may lie beside it. Where two bands cross, the interpolation can make the crossing look like a valley.", "The sums count the calculated bands' states within 1.2 eV of the band edges, with BoltzTraP2's limit on the Fermi function's argument (fd._FD_XMAX) set to 60. For the second set, our script finds the mean squared velocity at each energy in bins of 0.005 meV, on up to eight randomly shifted k-meshes.", "BoltzTraP2 interpolated the bands from 582 k-points that symmetry leaves distinct, and misses further points near the edges by about 3 meV. The crystal's lattice planes lie up to 8.0 Å apart, so each k-point near a band edge was put on a line of 16 across the zone, at right angles to those planes. As a check, the sums were repeated with lines of half as many, and with a Fourier series that is smoother from one line to the next, each time with other random shifts. That changes the given tables of Seebeck coefficients and conductivities by 5% or less, with a coefficient's size taken as at least 86 μV/K and at most 500.", "The highest power factor is sought among the dopings of 10¹⁷ to 10²¹ per cm³ that give the coefficient the carriers' own sign, and leave the Fermi level within 0.5 eV of the gap. At 600 and 900 K it is still rising at one of those limits.", "The remaining notes are on the crystal's structure and ground state.", "Its volume ends 9% smaller than in the measured structure from which it began. The calculation leaves out thermal and zero-point expansion."]}, "run_times": {"this_property": ["r²SCAN single point, 2 runs (12 atoms): 8 s (48 k-points) and 17 s (224 k-points) on 4 vCPUs (AMD EPYC).", "r²SCAN single point with band energies, 2 runs (12 atoms, 48 k-points): 12 s (bands at 34 k-points) and 19 s (bands at 88 k-points) on 4 vCPUs (AMD EPYC).", "r²SCAN+SOC single point with band energies, 5 runs (12 atoms, 48 k-points): from 13 s (bands at 21 k-points) to 83 s (bands at 180 k-points) on 16 vCPUs, summing to 4.4 min.", "BoltzTraP2, band interpolation and Boltzmann transport, 3 runs (12 atoms, 16 bands): from 26 s (582 irreducible k-points) to 37 s (326 irreducible k-points) on 4 vCPUs (AMD EPYC), summing to 98 s.", "BoltzTraP2, band interpolation and search for valleys (12 atoms, 16 bands, 229 irreducible k-points): 3 s on 4 vCPUs (AMD EPYC).", "Together these used 81 vCPU-minutes."]}}